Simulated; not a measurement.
{"formula": "Ag3AsO4", "space_group": "P-43n", "property": "infrared spectrum", "method": {"name": "r²SCAN, from the harmonic vibrations at Γ and the Born charges", "program": "dft", "known_error": "In our tests of r²SCAN on 200 measured infrared and Raman lines of 41 crystals, half of the frequencies were within 1.6% and nine in ten within 7%, soft ones worst, but no intensity was compared with a measurement."}, "notes": ["By symmetry, the optical modes are A1 + 3E, seen in Raman spectra alone; 6T2, seen in both Raman and infrared spectra; and 2A2 + 6T1, seen in neither.", "The remaining notes are on the crystal's structure and ground state.", "A real form can lie above another if it is made at high pressure or temperature. DFT can also misrank two forms, as r²SCAN puts rutile above anatase, and hcp Co above bcc.", "r²SCAN puts Cu's and Ag's filled d levels too high, so such a compound's gap is typically 0.8 to 1.5 eV too narrow, and can close."], "caution": "The crystal's structure or ground state is in some doubt; see the notes after the results.", "values": {"infrared_active_lines": 6, "strongest_line_cm-1": null}, "structure": {"cell": {"a": 6.139}, "sites": [["Ag", "6c", 0.25, 0.5, 0], ["As", "2a", 0, 0, 0], ["O", "8e", 0.1601, 0.1601, 0.1601]], "relaxed_in": "r²SCAN", "starting_structure": "a calculated one from the Materials Project"}, "ground_state": {"method": "r²SCAN", "program": "dft", "energy_above_hull_meV_per_atom": 9, "magnetic_order": "none"}, "notes_on_the_results": {"notes": ["In r²SCAN the gap is only 0.09 eV, which is too small for us to rely on the response to a field. So the spectrum's numbers are only as calculated, and the instability is unsure too. None but the number of lines counts as a value.", "Of the other modes, the infrared spectrum allows the one at 81 cm⁻¹, and forbids those at 44, 48, 70, 87, 186, 259, 316, 384, 390, 761 and 765 cm⁻¹.", "The Born charges, as means over directions and each element's atoms, are 1.37 for Ag, 3.38 for As and −1.87 for O.", "An imaginary frequency means that in r²SCAN the crystal would distort along that vibration. Moving the atoms along the vibration at 29i cm⁻¹ would lower the space group to R3c or Ccc2, or further, depending on how its components are combined.", "The highest longitudinal wave lies at 787 cm⁻¹.", "The lines are at their harmonic, transverse frequencies, and a negative one is imaginary. Stability away from Γ wasn't calculated. Only some are described one by one, mostly the strongest. Intensities are areas, averaged over directions and for a mole of the formula as it's written. A relative one has the largest as 100, and is null where symmetry forbids the line. Only the main shares of the kinetic energy are given. A line with no motion named may still stretch bonds.", "The remaining notes are on the crystal's structure and ground state.", "The crystal lies 9 meV per atom above another structure of this formula, one built by analogy with a form of Ag₃VO₄, in space group C2/c."]}, "run_times": {"this_property": ["r²SCAN DFPT Γ-point phonons, permittivity and Born charges with their ground state (16 atoms, 256 k-points, 600-point k-mesh for the field's response in a reduced basis): 8.3 min on 16 vCPUs (AMD EPYC).", "r²SCAN DFPT Γ-point phonons with their ground state (16 atoms, 686 k-points): 12 min on 16 vCPUs (AMD EPYC).", "Together these used 5.5 vCPU-hours."]}}